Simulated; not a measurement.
{"fragment": "Al(CH3)2ClI", "formula": "AlC2H6ClI", "covered_by": "Cl*, 12 in the cell, or 8.2 a nm²", "face": "θ-CuAl₂(001)", "about": "Part of a network of reactions for the thermal atomic layer deposition of CuAl2 on itself. The slab was cut from the crystal at rev-vdW-DF2's lattice (a = 6.044, c = 4.870 Å), and is 7.1 Å thick, with its lowest 55% of atoms held and Al outermost. In rev-vdW-DF2 it had the lowest surface energy of 29 endings of 9 low-index faces that aren't polar, each in its smallest cell, at chemical potentials midway between those of the film's equilibria with its two neighbouring solids. In rev-vdW-DF2's tests of this slab with Cl, CO and an adatom, a finer k-mesh than the energies' moved an energy of adsorption by up to 0.07 eV (5.8%), a wider cell (where the site was the same) by 0.02 eV (1.8%), and more held layers by 0.10 eV (8.0%), where the percentages are of those energies' mean size. The film is taken to be this form of the crystal, though it may grow in another, or be amorphous.", "method": "Plane-wave PAW DFT in our DFT code. rev-vdW-DF2 made the structures and vibrations, from starts that learned potentials proposed, and r²SCAN+rVV10, optB88-vdW and RPBE are single points on those structures. optB88-vdW is close kin to rev-vdW-DF2, so their agreement shows little. RPBE has no dispersion, so it binds large fragments too weakly, to the slab and to each other. A star marks what is adsorbed. Energies are electronic, with no zero-point energy unless they say so. PET-MAD ran with D3 dispersion. The slab is Al64Cu24, with its lowest 48 atoms held, in a cell of 1.46 nm² by 27.5 Å, with a dipole correction. Its k-mesh is 3×3 for structures and 3×3 for energies, which are extrapolated from a Gaussian smearing of 0.2 eV. Each energy had a search for lower electronic states. rev-vdW-DF2's also tested for a magnet, and the other methods have spin only where it found one. In a bond or a structure the slab's atoms are marked (s) and the layer's (l), and z is from the slab's highest atom under the layer alone. Atoms count as bonded within 1.22 times the sum of their covalent radii plus 0.1 Å, and hollows of different stacking aren't told apart. Wavenumbers are with the slab held still, so by the reduced mass the stretch of a bond to one of its atoms is too low, by up to about half where that atom is much the lighter. The layer is held still too, so the stretch of a heavy atom's bond to one of its light atoms can be several times too low. The layer's copies are spectators, and whatever the equation names is added to them. Every structure has that same count, which stay whole on the slab but are arranged anew, and its energy is taken against the layer alone, as its own search arranged it, which needn't be the lowest way. What is added can squeeze the spectators into the rest of a small cell, which can cost more than on a wide face at this coverage. Only a metal atom that is added, bare or in a complex, may bond to spectators, and not if one of its ligands is their like. Any other bond to one counts as another species, and so as another step. Whether such a layer would form, or last at a process's temperature, isn't tested here.", "the_layer_alone_in_rev-vdW-DF2": {"copies_by_their_bonds": {"Cl to 2 Al": 8, "Cl to 1 Al": 4}, "it_rebuilds_the_face": "It moves atoms of the slab by up to about 0.8 Å."}, "known_errors": ["Against 9 binding energies of H, O and small molecules on Ru, Rh and Ir, derived from measurements, the mean absolute error was 0.33 eV (29% of the mean size) in rev-vdW-DF2, 0.49 (43%) in r²SCAN+rVV10, 0.33 (29%) in optB88-vdW and 0.29 (25%) in RPBE. In rev-vdW-DF2, all of them were too strong. RPBE's error is mostly that of NH₃ and two alkanes, which it binds too weakly or not at all. In rev-vdW-DF2, 7 differences between them of over 0.2 eV (0.61 on average) were 25% off, and 100% had the right sign. So rev-vdW-DF2 missed our pass mark (0.2 eV and 25%, with differences under 50% off and 85% right in sign). Trends between faces are barely tested. No measured case had a halogen, a precursor or a large ligand, or was on Mo or a compound.", "In all 26 whole reactions that were checked against tabulated enthalpies (of metal halides, carbonyls and RuO₄), all four methods put the way from the gaseous precursor to the film too far uphill, by a mean 1.6 to 1.9 eV a molecule (47% to 57% of the mean size). Their spread doesn't show this error, and how it's shared among the steps is unknown.", "That check is of clean faces. Among spectators only two values were checked, water's binding among O on Ru and CO's barrier to burning among O on Rh (with 0.44 of a layer, against the measured 0.5), and the mean absolute error was 0.18 eV (20% of the mean size) in rev-vdW-DF2, 0.33 (37%) in r²SCAN+rVV10, 0.18 (21%) in optB88-vdW and 0.27 (30%) in RPBE. These are too few for a pass.", "A lower arrangement may exist. A fragment that is no step's reactant has seldom had such a start.", "Of 161 random states and tops on covered faces, a search twice as long from another seed found one lower by over 0.1 eV for 29 (18%), by 1.12 eV at most, and only a higher one for 25. It found one for 1 of the 2 that had none.", "In 14 random cases with no spin in the narrower cells, VASP's r²SCAN+rVV10 gave the saddles' heights over their two ends within 0.008 eV of this program's on average (1.0% of their mean size), and 0.04 eV at worst."], "search": "The learned potential PET-MAD relaxed 56 starts, and then 48 changes to the lowest. Some were set aside, as one of the slab's atoms left its site (5 starts); it bonded to a spectator (4 starts); it broke up (2 starts). Another learned potential relaxed the lowest again. DFT relaxed 5 of the proposed structures.", "reaction": "Al(solid) + 2 CH4(g) + HCl(g) + HI(g) → Al(CH3)2ClI* + 2 H2(g)", "its_energy_eV": {"covered": {"rev-vdW-DF2": -1.36, "r²SCAN+rVV10": -1.26, "optB88-vdW": -1.93, "RPBE": 0.71, "range": "2.64 eV, 201% of their mean size (0.67 eV without RPBE)", "signs": "differ, but only by RPBE's"}, "clean": {"rev-vdW-DF2": -2.77, "r²SCAN+rVV10": -2.82, "optB88-vdW": -3.16, "RPBE": -1.65}}, "rise_from_the_clean_face_eV": {"rev-vdW-DF2": 1.4, "r²SCAN+rVV10": 1.56, "optB88-vdW": 1.23, "RPBE": 2.36, "range": "1.13 eV, 69% of their mean size (0.33 eV without RPBE)", "signs": "agree"}, "in_rev-vdW-DF2": {"bonded": "Cl to 1 Al; I to 1 Al", "bonded_on_the_clean_face": "Cl to 1 Al; I to 1 Al", "bonds_to_the_slab_Å": {"Cl10–Al(s)": [2.38], "I11–Al(s)": [2.74]}, "own_bonds_Å": {"Al1–C2": 1.96, "Al1–C6": 1.95, "Al1–Cl10": 2.36, "Al1–I11": 2.77}, "bader_charge_e": -0.67, "bader_charges_e": {"Al1": 2.22, "C2": -0.73, "C6": -0.72, "Cl10": -0.84, "I11": -0.65}, "work_function_eV": {"the_layer_alone": 5.41, "with_it": 5.25}, "to_the_nearest_spectators_Å": ["Cl10–Cl(l) 3.33", "Cl10–Cl(l) 3.34", "Cl10–Cl(l) 3.40"], "structure_Å": "Al1 0.00 0.00 3.95; C2 -1.46 -0.98 4.81; H3 -1.36 -0.90 5.91; H4 -2.44 -0.57 4.53; H5 -1.46 -2.05 4.56; C6 1.27 1.23 4.79; H7 1.72 0.76 5.67; H8 2.08 1.53 4.12; H9 0.75 2.15 5.12; Cl10 -0.93 1.29 2.20; I11 1.60 -1.86 2.68; Al(s) -1.18 0.14 0.13; Al(s) 1.19 -1.89 -0.03; Cl(l) -3.37 3.31 1.18; Cl(l) -0.27 4.43 1.26; Cl(l) 2.20 2.23 1.24"}, "doubts": ["Some of these results are doubtful; see the notes after them."], "notes_on_the_results": {"doubts": ["Al(CH3)2ClI*, with the layer, moves an atom of the slab by about 1.05 Å, so it doesn't simply lie on the face as that was cut."]}, "run_times": ["a search for a fragment's layers with the learned potential PET-MAD (108 atoms): 1,717 s on 16 vCPUs (AMD EPYC).", "anneals by molecular dynamics, and relaxations with a learned potential, and not DFT (100 atoms): 121 s on one shared H100.", "relaxations with a learned potential, and not DFT, 2 runs (100 to 111 atoms): 1 to 3 s each on one shared H100.", "rev-vdW-DF2 relaxation of a slab in our DFT code, 10 runs (100 to 111 atoms): 139 to 1,640 s each on 16 vCPUs (AMD EPYC, Intel Xeon).", "rev-vdW-DF2 single point on a slab in our DFT code, with a search for lower electronic states, 5 runs (100 to 111 atoms): 59 to 755 s each on 16 vCPUs (AMD EPYC, Intel Xeon).", "a search for a fragment's poses with the learned potential PET-MAD (99 atoms): 742 s on 16 vCPUs (AMD EPYC).", "a search for a fragment's poses among spectators with the learned potential PET-MAD (111 atoms): 757 s on 16 vCPUs (Intel Xeon).", "r²SCAN+rVV10 single point on a slab in our DFT code, with a search for lower electronic states, 2 runs (100 to 111 atoms): 161 to 238 s each on 16 vCPUs (AMD EPYC).", "optB88-vdW single point on a slab in our DFT code, with a search for lower electronic states, 2 runs (100 to 111 atoms): 51 to 249 s each on 16 vCPUs (AMD EPYC, Intel Xeon).", "RPBE single point on a slab in our DFT code, with a search for lower electronic states, 2 runs (100 to 111 atoms): 47 to 183 s each on 16 vCPUs (AMD EPYC, Intel Xeon).", "rev-vdW-DF2 force constants of an adsorbate by finite differences in our DFT code, 2 runs (111 atoms): 970 to 2,402 s each on 16 vCPUs (AMD EPYC, Intel Xeon)."]}